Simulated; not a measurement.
{"material": "amorphous Hf₈₃Pb₁₂Si₅ oxide", "family": "optical oxide films and glasses", "design": {"base": "Hf", "second": "Si", "second_percent": 5, "third": "Pb", "third_percent": 12, "fourth": null, "fourth_percent": 0}, "nominal_atomic_percent": {"Hf": 28.82, "O": 65.28, "Pb": 4.17, "Si": 1.74}, "method": "One cell of this glass, which learned potentials quenched from the melt and DFT then relaxed. One cell's values scatter about the glass's. Springs kept the hot anions from pairing. So fast a quench leaves more disorder than a real glass has, and the composition may really crystallise or unmix. VASP then calculated the cells in r²SCAN+rVV10 at one k-point, without spin. A cell counts as relaxed if no force is over 0.15 eV/Å. A learned potential proposes how the ions follow a strain or a field, and directions in which it slides are pinned. That can leave one cell's modulus a fifth too high. The moduli are Voigt's averages, an upper bound. Neighbours are counted within 1.32 times the cation's usual distance to its three nearest anions, and their means are over the cations. The mean bond length averages each kind of bond's median. The formation energy is from the elements' crystals and molecules, whose runs had their own cutoff and k-meshes, with no correction. The electrons' responses are plain r²SCAN's. The spectrum is of independent electrons on a finer mesh, with the empty bands raised by HSE06's shift. Tauc's line is fitted where α is 30,000 to 200,000 per cm, and no gap is given where it ends well below the cells' lowest transitions. The index is at 633 nm, from ε∞ in a finite field, with that spectrum's dispersion.", "check_against_measurements": {"summary": "Against measurements on dense films and bulk glasses of oxides and oxynitrides, this method's mean error, and its root-mean-square error in a change, were: density 1% low and 5% (45 cases); Young's modulus 18% low and 21% (29 cases); index 1% high and 3% (34 cases); dielectric constant κ 3% low and 37% (76 cases); Tauc gap 13% low and 23% (31 cases, and 1 with no value). Over amorphous materials of all sorts, they were 1% high and 2% for 50 bond lengths, and 1% high and 13% for 53 coordination numbers. No formation energy or thermal conductivity was compared.", "properties": {"density": {"bar": "met", "least_change_taken_as_resolved": "12%"}, "Young's modulus": {"bar": "missed, with an error in a change of 21% (23% among films), against a bar of 11% and 64% for predicting no change", "least_change_taken_as_resolved": "26%"}, "refractive index": {"bar": "missed, with an error in a change of 4.1% among films, against a bar of 3.5% and 19% for predicting no change", "least_change_taken_as_resolved": "7%"}, "dielectric constant κ": {"bar": "missed, with an error in a change of 37% (45% among films), against a bar of 15% and 90% for predicting no change", "least_change_taken_as_resolved": "57%"}, "Tauc gap": {"bar": "missed, with an error in a change of 23%, against a bar of 9% and 39% for predicting no change", "least_change_taken_as_resolved": "26%"}, "mean bond length": {"bar": "missed, with an error in a change of 2.7% among films, against a bar of 2% and 22% for predicting no change", "least_change_taken_as_resolved": "4%"}, "mean coordination number": {"bar": "missed, with an error in a change of 13% (15% among films), against a bar of 10% and 69% for predicting no change", "least_change_taken_as_resolved": "17%"}}}, "atoms_in_the_cell": {"Hf": 29, "O": 65, "Pb": 5, "Si": 1}, "density_g_per_cm3": 9.08, "youngs_modulus_gpa": 122.659, "mean_coordination": 6.143, "mean_bond_length_angstrom": 2.138, "formation_energy_ev_per_atom": -3.433, "static_dielectric_constant": 18.773, "refractive_index": 2.122, "tauc_gap_ev": 4.168, "bulk_modulus_gpa": 94.464, "shear_modulus_gpa": 47.78, "electronic_dielectric_constant": 4.343, "hse06_gap_between_levels_at_gamma_ev": 4.236, "failures": [], "structure_from_the_learned_potential": {"cubic_cell_side_angstrom": 11.029, "positions_angstrom": {"Hf": [[6.949, 10.14, 0.837], [0.769, 0.908, 8.18], [2.707, 9.104, 6.048], [4.478, 6.778, 7.961], [1.27, 5.623, 2.119], [8.453, 4.184, 4.78], [10.397, 9.837, 5.566], [9.802, 5.134, 10.996], [8.752, 2.006, 0.368], [1.114, 2.526, 0.42], [10.713, 6.505, 5.11], [0.349, 2.16, 3.563], [7.253, 5.317, 7.699], [8.757, 10.538, 8.463], [3.017, 1.216, 5.898], [8.374, 1.297, 5.738], [7.153, 2.347, 8.665], [2.359, 4.609, 5.625], [7.267, 7.785, 9.673], [5.382, 3.211, 4.055], [10.885, 9.968, 10.721], [1.8, 10.413, 2.665], [5.158, 10.444, 8.474], [3.947, 3.05, 8.526], [3.101, 5.153, 10.603], [9.411, 10.819, 2.519], [4.939, 6.395, 4.734], [10.134, 4.215, 7.762], [4.423, 7.976, 1.405]], "O": [[9.823, 8.159, 4.341], [4.555, 1.489, 4.617], [3.721, 9.961, 9.797], [6.892, 2.346, 10.686], [0.868, 8.31, 5.722], [7.211, 0.587, 7.317], [0.168, 0.055, 3.912], [2.855, 10.491, 4.406], [1.391, 5.905, 4.133], [5.899, 6.344, 6.528], [0.565, 5.137, 6.49], [1.237, 4.781, 0.186], [8.278, 6.946, 8.177], [1.409, 10.807, 6.487], [6.608, 4.98, 4.378], [6.964, 10.194, 9.707], [9.789, 5.295, 3.804], [7.583, 0.777, 1.862], [8.883, 1.413, 9.26], [10.165, 1.64, 1.962], [5.466, 3.167, 2.171], [1.873, 1.232, 1.984], [9.19, 10.936, 0.279], [3.655, 7.307, 10.21], [3.597, 3.241, 6.519], [0.064, 9.792, 1.723], [8.368, 4.175, 9.056], [3.919, 4.693, 4.205], [0.306, 2.76, 7.93], [5.65, 8.493, 8.292], [9.048, 5.494, 6.267], [8.295, 6.464, 10.917], [4.271, 8.321, 5.094], [0.846, 0.73, 10.367], [4.167, 10.565, 6.729], [2.744, 8.906, 1.867], [10.391, 3.081, 10.725], [6.043, 6.114, 9.172], [9.796, 2.595, 4.679], [2.725, 1.424, 7.952], [10.616, 6.388, 1.409], [1.343, 8.642, 10.2], [1.726, 2.559, 4.979], [10.787, 10.268, 8.691], [2.595, 2.947, 10.186], [8.728, 10.788, 4.486], [0.987, 3.646, 2.358], [6.154, 8.197, 0.32], [3.369, 6.238, 6.218], [9.061, 9.255, 6.909], [4.711, 3.973, 10.636], [8.22, 9.231, 2.016], [3.138, 6.127, 1.432], [2.874, 8.271, 7.985], [5.222, 1.445, 8.927], [3.35, 5.125, 8.606], [5.342, 7.177, 2.926], [8.521, 3.968, 1.131], [5.86, 3.742, 7.907], [7.207, 2.454, 4.523], [10.624, 5.504, 9.176], [9.977, 0.627, 6.776], [9.189, 8.836, 9.819], [5.23, 9.967, 1.884], [8.327, 3.192, 6.786]], "Pb": [[5.407, 10.262, 4.188], [4.807, 1.835, 0.554], [6.46, 4.919, 0.874], [10.47, 7.641, 8.276], [8.519, 7.071, 2.51]], "Si": [[2.825, 8.616, 9.616]]}}, "structure_relaxed_by_dft": {"cubic_cell_side_angstrom": 11.001, "positions_angstrom": {"Hf": [[6.935, 10.138, 0.831], [0.756, 0.906, 8.166], [2.702, 9.054, 6.024], [4.454, 6.767, 7.95], [1.299, 5.623, 2.123], [8.408, 4.145, 4.772], [10.396, 9.824, 5.553], [9.808, 5.134, 10.998], [8.75, 2.005, 0.348], [1.092, 2.518, 0.436], [10.664, 6.484, 5.102], [0.356, 2.16, 3.552], [7.233, 5.328, 7.668], [8.727, 10.51, 8.438], [2.991, 1.198, 5.879], [8.341, 1.272, 5.716], [7.139, 2.353, 8.626], [2.343, 4.601, 5.641], [7.247, 7.766, 9.657], [5.329, 3.197, 4.068], [10.838, 9.938, 10.692], [1.811, 10.385, 2.659], [5.142, 10.43, 8.445], [3.939, 3.04, 8.508], [3.085, 5.122, 10.569], [9.393, 10.799, 2.511], [4.921, 6.372, 4.721], [10.114, 4.203, 7.748], [4.431, 7.945, 1.407]], "O": [[9.805, 8.147, 4.313], [4.523, 1.457, 4.591], [3.712, 9.944, 9.788], [6.886, 2.352, 10.654], [0.861, 8.272, 5.709], [7.175, 0.576, 7.303], [0.18, 0.066, 3.902], [2.824, 10.465, 4.41], [1.373, 5.87, 4.135], [5.873, 6.356, 6.519], [0.554, 5.154, 6.5], [1.213, 4.785, 0.196], [8.256, 6.954, 8.146], [1.395, 10.76, 6.48], [6.561, 4.949, 4.408], [6.944, 10.174, 9.677], [9.736, 5.266, 3.803], [7.594, 0.792, 1.868], [8.882, 1.424, 9.214], [10.204, 1.63, 1.896], [5.399, 3.17, 2.175], [1.907, 1.232, 1.986], [9.142, 10.908, 0.252], [3.648, 7.28, 10.185], [3.611, 3.223, 6.487], [0.075, 9.79, 1.711], [8.334, 4.173, 9.014], [3.873, 4.69, 4.201], [0.35, 2.767, 7.856], [5.627, 8.477, 8.287], [9.017, 5.465, 6.257], [8.284, 6.449, 10.895], [4.273, 8.313, 5.047], [0.82, 0.737, 10.334], [4.149, 10.528, 6.704], [2.74, 8.846, 1.889], [10.368, 3.095, 10.657], [6.025, 6.1, 9.157], [9.739, 2.556, 4.616], [2.716, 1.412, 7.941], [10.602, 6.397, 1.442], [1.328, 8.603, 10.192], [1.705, 2.57, 4.979], [10.763, 10.215, 8.656], [2.581, 2.945, 10.179], [8.726, 10.75, 4.468], [1.001, 3.645, 2.351], [6.153, 8.195, 0.335], [3.338, 6.269, 6.202], [9.025, 9.249, 6.875], [4.699, 3.935, 10.55], [8.212, 9.217, 2.001], [3.175, 6.079, 1.423], [2.853, 8.261, 7.974], [5.214, 1.447, 8.908], [3.321, 5.105, 8.565], [5.363, 7.142, 2.917], [8.523, 3.957, 1.144], [5.847, 3.739, 7.865], [7.151, 2.427, 4.533], [10.598, 5.496, 9.168], [9.954, 0.633, 6.763], [9.162, 8.814, 9.803], [5.226, 9.948, 1.909], [8.334, 3.153, 6.761]], "Pb": [[5.459, 10.23, 4.219], [4.786, 1.806, 0.555], [6.451, 4.891, 0.834], [10.465, 7.62, 8.246], [8.471, 7.054, 2.516]], "Si": [[2.813, 8.597, 9.605]]}}, "run_times": ["melt and quench on the learned potential PET-MAD-S 1.6 (with VASP's single points, to correct its pressure), 6 runs (100 to 101 atoms): 3,906 to 8,956 s each on 4 vCPUs (AMD EPYC, Intel Xeon).", "r²SCAN+rVV10 relaxation in VASP, 6 runs (100 to 101 atoms): 394 to 1,615 s each on 16 vCPUs (AMD EPYC, Intel Xeon).", "r²SCAN response to a field in VASP, 4 runs (100 to 101 atoms): 1,099 to 2,456 s each on 16 vCPUs (AMD EPYC, Intel Xeon).", "r²SCAN+rVV10 force constants in VASP, 4 runs (100 to 101 atoms): 523 to 1,392 s each on 16 vCPUs (AMD EPYC, Intel Xeon).", "r²SCAN+rVV10 elastic constants in VASP, 6 runs (100 to 101 atoms): 1,023 to 1,845 s each on 16 vCPUs (AMD EPYC).", "HSE06 levels in VASP, 4 runs (100 to 101 atoms): 313 to 483 s each on 16 vCPUs (AMD EPYC, Intel Xeon).", "r²SCAN optical spectrum in VASP, 4 runs (100 to 101 atoms): 576 to 1,208 s each on 16 vCPUs (AMD EPYC, Intel Xeon)."]}